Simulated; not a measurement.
{"material": "amorphous In₆₇Zn₃₃ oxide", "nominal_atomic_percent": {"In": 28.69, "O": 57.17, "Zn": 14.13}, "how_its_cells_were_made": "The learned potential PET-MAD-S 1.6 cooled 6 melts of about 99 atoms (starting temperature 3100 to 3500 K) at 70 to 230 K/ps, with its pressure corrected to DFT's, to 45% of their starting temperature, and then to 300 K in a few ps. VASP, in r²SCAN+rVV10 without spin, then relaxed each glass's atoms and volume at 0 K. Springs kept the hot anions from pairing. So fast a quench leaves more disorder than a real glass has, and the composition may really crystallise or unmix.", "cell": "Number 6 of 6. One cell's values scatter about the glass's.", "atoms_in_the_cell": {"In": 28, "O": 56, "Zn": 14}, "structure": {"method": "A learned potential's quench, last relaxed in r²SCAN+rVV10 by our DFT code.", "cubic_cell_side_angstrom": 10.973, "positions_angstrom": {"In": [[1.84, 9.69, 3.96], [6.12, 9.39, 4.93], [4.5, 6.72, 5.28], [7.9, 5.98, 10.79], [0.21, 1.52, 0.17], [0.81, 1.58, 6.12], [3.93, 1.62, 5.07], [2.15, 7.06, 9.11], [7.47, 9.03, 7.8], [6.81, 3.85, 5.61], [10.0, 2.4, 3.18], [5.28, 6.61, 8.24], [8.79, 6.18, 7.81], [0.1, 7.12, 3.49], [3.36, 6.05, 2.27], [4.97, 10.87, 2.37], [10.46, 4.55, 5.95], [2.34, 9.36, 0.69], [3.26, 3.85, 10.62], [2.86, 1.11, 9.03], [8.21, 0.13, 1.82], [2.2, 1.65, 2.49], [3.77, 4.1, 7.23], [5.68, 0.55, 10.33], [5.78, 3.22, 1.95], [6.5, 1.16, 7.51], [0.53, 4.11, 8.79], [0.22, 4.84, 0.87]], "O": [[4.71, 10.76, 4.49], [7.15, 10.46, 9.22], [8.13, 4.67, 9.11], [6.37, 1.19, 1.34], [7.19, 4.01, 0.51], [1.03, 8.44, 10.28], [4.06, 1.89, 10.59], [4.14, 7.88, 9.43], [3.52, 7.73, 1.24], [7.25, 10.53, 6.26], [6.62, 7.12, 0.92], [6.86, 9.77, 2.89], [9.12, 1.03, 0.05], [5.18, 2.54, 6.48], [7.25, 7.2, 8.9], [1.68, 5.34, 10.23], [2.83, 10.61, 2.28], [7.89, 2.31, 6.4], [1.57, 0.39, 7.64], [10.43, 3.34, 10.38], [0.31, 3.19, 4.52], [10.83, 5.84, 7.81], [4.61, 0.14, 8.28], [10.73, 3.0, 7.25], [3.73, 5.19, 4.09], [4.37, 4.59, 1.21], [9.86, 6.42, 0.32], [8.7, 7.94, 6.48], [8.93, 6.92, 3.2], [1.67, 3.02, 0.98], [2.03, 0.77, 4.53], [0.79, 5.93, 5.13], [8.88, 9.34, 0.84], [4.72, 9.99, 0.42], [10.3, 0.21, 5.59], [1.29, 5.63, 2.48], [0.36, 8.61, 5.04], [0.76, 8.68, 2.21], [6.8, 4.13, 3.55], [8.49, 5.23, 5.84], [6.82, 2.11, 9.35], [1.53, 0.1, 10.41], [4.23, 2.07, 2.99], [6.26, 7.42, 4.33], [9.79, 9.59, 8.4], [5.41, 8.38, 6.88], [9.67, 4.1, 2.12], [2.59, 3.12, 5.8], [8.32, 1.32, 3.49], [3.04, 8.07, 4.66], [2.05, 8.62, 7.68], [4.7, 4.75, 9.14], [0.19, 1.01, 2.2], [5.6, 5.33, 6.52], [2.45, 3.18, 8.7], [3.13, 6.15, 7.23]], "Zn": [[5.13, 8.07, 0.21], [10.14, 9.43, 6.37], [8.56, 0.84, 5.38], [1.95, 4.48, 4.41], [3.92, 9.31, 7.87], [6.3, 3.9, 9.61], [8.95, 10.31, 9.99], [8.02, 6.95, 4.94], [10.51, 8.23, 0.61], [7.68, 8.16, 2.12], [1.71, 7.45, 6.11], [8.49, 2.83, 10.36], [8.22, 5.11, 2.77], [0.76, 9.85, 8.7]]}}, "density": {"method": "The volume that VASP's r²SCAN+rVV10 gave after the learned potential's quench.", "known_error": "It was 4% from the measured density (root mean square) in 45 oxide glasses and dense films.", "g_per_cm3": 6.32}, "thermal_conductivity": {"method": "Calculated by the harmonic theory of Allen and Feldman, in r²SCAN+rVV10 without spin, by our plane-wave PAW DFT code. That relaxed the cell's atoms again at its volume, to 0.003 eV/Å, and found its force constants by perturbation theory, at 500 eV and Γ. They were interpolated to 4×4×4 wavevectors, with the long-ranged forces of the Born charges. A mode's diffusivity sums its couplings to the others by the heat flux, and we gave that sum's delta function a Gaussian's standard deviation of 0.96 meV, which is four spacings of the lower half of the modes. The modes have Bose–Einstein statistics, and the structure is frozen at every temperature. Anharmonicity, the long free paths of sound waves, any electrons' heat and a film's interfaces are left out.", "known_error": "It usually reads low, and it failed its check on films. For about 55 bulk oxide glasses at room temperature, it gave a median 0.8 of the measured value, and 0.65 to 1.1 for eight in ten. About a quarter of those were measured as diffusivities, which we multiplied by our own heat capacities. For 19 oxide and nitride films the median was 0.8 too, but that range was 0.5 to 1.6, and it predicted the changes between one laboratory's films no better than assuming none. In–Zn and In–Ga–Zn oxides read 0.45 to 0.75, and no oxide of Hf or Zr could be checked. Other temperatures are nearly unchecked, and the cold values can be much lower still, as Si₃N₄'s was at 100 K.", "at_300_k_w_per_m_k": 0.751, "along_x_y_and_z_at_300_k_w_per_m_k": [0.705, 0.793, 0.755], "by_temperature_w_per_m_k": {"100 K": 0.445, "150 K": 0.569, "200 K": 0.654, "250 K": 0.712, "300 K": 0.751, "400 K": 0.798, "500 K": 0.823, "600 K": 0.838}}, "dielectric_response": {"method": "Perturbation theory in r²SCAN+rVV10 by our DFT code, on a shifted 2×2×2 mesh, with the ions' part from the harmonic modes at Γ. One soft mode can dominate that part in a cell.", "known_error": "These weren't themselves checked against measurements. In 356 oxide cells both constants were a median 2% above those of a method in VASP, whose static constant erred by about 25% against measured oxides. That one was 1.6 to 1.8 times too high for five of nine films with much La or Zr, and only 0.4 to 0.6 of the four highest measured constants, those of Nb₂O₅, SrTa₂O₆, LaLuO₃ and a bismuth borate.", "electronic_dielectric_constant": 4.46, "static_dielectric_constant": 14.4, "mean_born_charges_e": {"In": 3.15, "O": -2.11, "Zn": 2.14}}, "notes_on_the_results": {"remarks": ["3 of the 6 melts showed Bragg peaks at first, and ended amorphous only when cooled again, faster."]}, "run_times": ["r²SCAN+rVV10 relaxation, perturbation theory with a field and Allen–Feldman sums in our DFT code (98 atoms): 619 s on 16 vCPUs (AMD EPYC)."]}